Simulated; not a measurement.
{"formula": "LiH", "space_group": "Fm-3m", "property": "the optical frequencies, with the atoms that move in each", "method": {"name": "lattice dynamics at Γ, starting from the crystal as relaxed in vdW-DF2", "program": "VASP 6.6.1", "run_in": "vdW-DF2", "as_run": ["VASP calculated the vibrations at Γ from displacements in vdW-DF2, for the relaxed crystal."], "in_general": "The harmonic frequencies at the zone centre of the primitive cell are calculated in the ground state's own method and magnetic order, for a metal or an insulator. They leave out the longitudinal shift, anharmonicity and the rest of the zone, so they can't show that a crystal is stable. Against 15 or more crystals' measurements, r²SCAN's and HSE06's highest frequency was typically 2 or 3% off, more if soft. Our DFT code gives the force constants, or VASP the forces on displaced atoms, from which our own scripts take them. The scripts impose the crystal's symmetry and the acoustic sum rule, and find the modes."}, "notes": ["VASP calculated the vibrations at Γ from displacements in vdW-DF2, for the relaxed crystal."], "structure": {"cell": {"a": 4.033}, "sites": [["Li", "4a", 0, 0, 0], ["H", "4b", 0.5, 0.5, 0.5]], "relaxed_in": "vdW-DF2", "starting_structure": "a measured one, of the deuterated compound, from the Crystallography Open Database"}, "values": {"lowest_optical_vibration_at_Γ_in_cm⁻¹": 476, "highest_vibration_at_Γ_without_the_longitudinal_shift_in_cm⁻¹": 476}, "notes_on_the_results": {"notes": ["Optical vibrations at Γ in cm⁻¹: 476 (×3). Its kinetic energy is 87% H and 13% Li. In a polar crystal these are the transverse frequencies.", "Each element's frequency in cm⁻¹, if one of its atoms moved in every primitive cell, all in step, with the other atoms held, as a root mean square over sites and directions: Li 169 and H 445. That leaves out the forces between an atom and its own copies, the nearest 2.9 Å away, so an atom that moved alone could be far faster. The root mean square of all the frequencies at Γ, with the three acoustic ones as zero, is 336 cm⁻¹."]}, "run_times": {"this_calculation": ["VASP, vdW-DF2 forces in one displaced cell for Γ phonons, 2 runs (2 atoms, 8×8×8 k-mesh): 7 to 15 s each on 16 vCPUs."]}}